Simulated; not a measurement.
{"formula": "La2CuPdO6", "space_group": "P2_1/c", "property": "magnetic ground state among collinear orders", "method": {"name": "r²SCAN", "program": "dft", "known_error": "On oxides and halides that come out as metals without a U in our tests, it told rightly whether a magnet has a net moment or is an antiferromagnet in 25 of 44, and gave moments to 32 of 38 that have no magnetic order. Its competing phases and elements may have used one too. Put on one zero, their energies agreed within 0.13 meV per atom in nine of ten, but about one magnetic run in fifty ended in another state."}, "notes": ["The moments are spins alone, and a site's is that within a sphere whose radius is about 0.4 of its atom's shortest bond.", "A label such as O1 counts that element's sites, in the structure's order.", "Without a U, r²SCAN can turn an insulating oxide or halide with moments into a metal.", "r²SCAN can give a metal moments that are too large, or that the real one lacks, and can choose the wrong order."], "caution": "Some of these results are doubtful; see the notes after them.", "values": {"magnetic_order": "ferromagnetic", "kind_of_order_is_decided_in_this_method": true, "net_moment_μB_per_formula_unit": 1.0, "magnetisation_T": 0.095, "site_moments_μB": {"Cu": 0.67, "Pd": -0.08, "O1": 0.08, "O2": 0.06, "O3": 0.07}, "spin_polarisation_at_fermi_level_percent": -100, "whole_band_gap_of_the_insulating_spin_eV": 1.62, "list_of_orders": [{"order": "parallel spins", "energy_meV_per_magnetic_atom": 0}, {"order": "spins opposed in all of the Cu–Cu pairs at 5.57 Å, none at 5.59 Å and none at 5.64 Å", "energy_meV_per_magnetic_atom": 16.7}, {"order": "spins opposed in half of the Cu–Cu pairs at 5.57 Å, none at 5.59 Å and none at 5.64 Å", "energy_meV_per_magnetic_atom": 28}, {"order": "spins opposed in 1/4 of the Cu–Cu pairs at 5.57 Å, none at 5.59 Å and half at 5.64 Å", "energy_meV_per_magnetic_atom": 32}]}, "structure": {"cell": {"a": 5.588, "b": 5.64, "c": 9.597, "beta": 125.53}, "sites": [["La", "4e", 0.2585, 0.0439, 0.7497], ["Cu", "2a", 0, 0, 0], ["Pd", "2d", 0.5, 0, 0.5], ["O", "4e", 0.1659, 0.0172, 0.2475], ["O", "4e", 0.2549, 0.7118, 0.0431], ["O", "4e", 0.3316, 0.212, 0.0429]], "relaxed_in": "r²SCAN", "starting_structure": "a calculated one from the Alexandria database"}, "ground_state": {"method": "r²SCAN", "program": "dft", "energy_above_hull_meV_per_atom": 0}, "notes_on_the_results": {"notes": ["By their coarse meshes of k-points, the list's energies can be several meV off.", "The polarisation is averaged over about 0.1 eV, and is negative since it favours the minority spin.", "This is the lowest state found from 13 collinear starts. The list's distances and energies, per Cu, are from rougher runs with fewer k-points, on the structure relaxed from parallel spins. With the two compared states relaxed and with the full k-points, the best other state of short period lies 17.2 meV per Cu higher. An order that turns over less often, as with two layers up and two down, lies closer to parallel spins, at +9.5 meV per Cu with the full k-points, but isn't counted as the best other state. At least one more order whose period is longer than the shortest in its direction lies closer too, and isn't counted either. The list leaves out further states, from +41 up.", "It is a half-metal, with its gap in the majority spin."]}}